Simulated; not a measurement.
{"formula": "CaAu2F12", "space_group": "P-4m2", "property": "band gap", "method": {"name": "HSE06, without phonons or spin–orbit coupling, but for the values that name the coupling", "program": "dft", "known_error": "In our one test on a compound with trivalent Cu, Ag or Au, the mixed-valent AgO, HSE06's gap was a few tenths of an eV narrower than the measured one, though it often overstates other metals' gaps between d levels."}, "notes": ["If this gap lies between the filled and the empty d levels of Au, excitations within that shell can absorb light far below it.", "The change that spin–orbit coupling makes to the gap is from HSE06 made self-consistent with it.", "The remaining notes are on the crystal's structure and ground state.", "A crystal with this formula and space group has been made, but this one began from another, predicted structure, and needn't have the same arrangement of atoms.", "A real form can lie above another if it is made at high pressure or temperature. DFT can also misrank two forms, as r²SCAN puts rutile above anatase, and hcp Co above bcc."], "caution": "The crystal's structure or ground state is in some doubt; see the notes after the results.", "structure": {"cell": {"a": 6.014, "c": 6.465}, "sites": [["Ca", "1a", 0, 0, 0], ["Au", "2g", 0, 0.5, 0.2391], ["F", "2g", 0, 0.5, -0.0564], ["F", "2g", 0, 0.5, 0.5316], ["F", "8l", 0.2579, 0.2066, 0.7718]], "relaxed_in": "r²SCAN+rVV10", "starting_structure": "a calculated one from the Open Quantum Materials Database"}, "values": {"band_gap_eV": 3.79, "gap_type": "direct", "valence_top_at": "M", "conduction_bottom_at": "M", "least_direct_gap_eV": 3.79, "band_gap_with_spin_orbit_eV": 3.7, "gap_type_with_spin_orbit": "indirect", "least_direct_gap_with_spin_orbit_eV": 3.8}, "ground_state": {"method": "r²SCAN+rVV10", "program": "dft", "energy_above_hull_meV_per_atom": 34, "band_gap_eV": 2.18, "band_gap_with_spin_orbit_eV": 2.08, "magnetic_order": "none"}, "notes_on_the_results": {"notes": ["In hindsight, the test on AgO probably shows no error of HSE06's.", "The remaining notes are on the crystal's structure and ground state.", "The crystal's relaxation moved far from the starting structure.", "The crystal lies 34 meV per atom above another structure of this formula, one built by analogy in space group C2."]}, "run_times": {"this_property": ["HSE06 single point with band energies, 3 runs (15 atoms): from 12 s (3×3×3 k-mesh, bands at 1 k-point) to 27 s (54 k-points, bands at 4 k-points) on 16 vCPUs (AMD EPYC), summing to 58 s.", "HSE06+SOC single point with band energies (15 atoms, 3×3×3 k-mesh, bands at 1 k-point): 74 s on 16 vCPUs (AMD EPYC).", "Together these used 35 vCPU-minutes."]}}